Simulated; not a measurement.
{"formula": "Hf4PtGe", "space_group": "P4/mcc", "property": "electric field gradients and quadrupole couplings", "method": {"name": "r²SCAN", "program": "dft", "known_error": "These runs use's own PAW data, which differ from the ground state's."}, "notes": ["The gradients are for atoms at rest. Vzz is the tensor's principal value of largest size. A coupling is the size of eQVzz/h, for the isotope's tabulated quadrupole moment Q (Stone, IAEA, INDC(NDS)-0833, 2021).", "Spin–orbit coupling is left out, which can move the gradients at and beside Hf and Pt. In our tests it moved some heavy elements' by next to nothing, and Bi's in Bi₂Se₃ by over half.", "We haven't compared a gradient at Pt with measurement, so the known error doesn't cover it."], "caution": "Some of these results are doubtful; see the notes after them.", "values": {"sites": {"Hf": {"Vzz_1e21_V_per_m2": 10.0, "asymmetry": 0.11, "isotope": "177Hf", "quadrupole_coupling_size_MHz": 817, "highest_NQR_line_MHz": 175}, "Pt": {"Vzz_1e21_V_per_m2": -12.3, "asymmetry": 0.0, "Vzz_axis": "along c (towards a neighbouring Pt)"}, "Ge": {"Vzz_1e21_V_per_m2": 13.2, "asymmetry": 0.0, "isotope": "73Ge", "quadrupole_coupling_size_MHz": 62.5, "highest_NQR_line_MHz": 10.4}}}, "structure": {"cell": {"a": 6.594, "c": 5.395}, "sites": [["Hf", "8m", 0.1565, 0.3407, 0], ["Pt", "2a", 0, 0, 0.25], ["Ge", "2c", 0.5, 0.5, 0.25]], "relaxed_in": "r²SCAN", "starting_structure": "a calculated one from the Alexandria database"}, "ground_state": {"method": "r²SCAN", "program": "dft", "energy_above_hull_meV_per_atom": 47, "magnetic_order": "none"}, "notes_on_the_results": {"notes": ["By Löwdin's projections in the DFT code, Pt's d orbitals hold 8.82 electrons, and dxy + dx²−y² − (dxz + dyz)/2 − dz² is +0.07, with z along the axis of Vzz. These counts move charge from anions to cations, so they compare only between sites with like neighbours, and to about 0.03 electron. A positive imbalance makes Vzz more positive, but uneven p orbitals, which aren't counted, often outweigh it.", "The gradient at Pt is what is left of large parts that cancel.", "At Hf and Ge, a coarser mesh of k-points may change the gradient by up to a quarter, or by 0.04 × 10²¹ V/m² where it is small."]}, "run_times": {"this_property": ["r²SCAN single point with electric field gradients (12 atoms, 784 k-points): 2.4 min on 4 vCPUs (Intel Xeon).", "r²SCAN single point with electric field gradients on a coarser k-mesh as a check (12 atoms, 384 k-points): 36 s on 4 vCPUs (Intel Xeon).", "r²SCAN single point (12 atoms, 384 k-points): 1.7 min on 4 vCPUs (Intel Xeon).", "Together these used 18 vCPU-minutes."]}}